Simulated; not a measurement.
{"formula": "Sr2Pd3Ge4Si", "space_group": "P-4m2", "property": "electric field gradients and quadrupole couplings", "method": {"name": "r²SCAN", "program": "our DFT code", "known_error": "In our tests on 74 crystals, 83 quadrupole couplings of various elements lay typically 10% from the measured ones, and within 25% four times in five, though small ones can be far off."}, "notes": ["The gradients are for atoms at rest. Vzz is the tensor's principal value of largest size. A coupling is the size of eQVzz/h, for the isotope's tabulated quadrupole moment Q (Stone, IAEA, INDC(NDS)-0833, 2021). A site's number counts its element's sites in the structure's order."], "caution": "Some of these results are doubtful; see the notes after them.", "values": {"sites": {"Sr": {"Vzz_1e21_V_per_m2": 2.72, "asymmetry": 0.74, "isotope": "87Sr", "quadrupole_coupling_size_MHz": 20.1, "highest_NQR_line_MHz": 3.19}, "Pd1": {"Vzz_1e21_V_per_m2": -4.65, "asymmetry": 0.0, "isotope": "105Pd", "quadrupole_coupling_size_MHz": 74.2, "highest_NQR_line_MHz": 22.3}, "Pd2": {"Vzz_1e21_V_per_m2": -1.81, "asymmetry": 0.11, "isotope": "105Pd", "quadrupole_coupling_size_MHz": 28.9, "highest_NQR_line_MHz": 8.66}, "Ge1": {"Vzz_1e21_V_per_m2": -10.4, "asymmetry": 0.0, "Vzz_axis": "along c", "isotope": "73Ge", "quadrupole_coupling_size_MHz": 49.2, "highest_NQR_line_MHz": 8.2}, "Ge2": {"Vzz_1e21_V_per_m2": -8.58, "asymmetry": 0.0, "Vzz_axis": "along c", "isotope": "73Ge", "quadrupole_coupling_size_MHz": 40.7, "highest_NQR_line_MHz": 6.78}, "Ge3": {"Vzz_1e21_V_per_m2": 7.68, "asymmetry": 0.54, "Vzz_axis": "at right angles to c", "isotope": "73Ge", "quadrupole_coupling_size_MHz": 36.4, "highest_NQR_line_MHz": 5.92}, "Si": {"Vzz_1e21_V_per_m2": -3.92, "asymmetry": 0.0}}}, "structure": {"cell": {"a": 4.32, "c": 10.599}, "sites": [["Sr", "2g", 0, 0.5, 0.2526], ["Pd", "1a", 0, 0, 0], ["Pd", "2g", 0, 0.5, 0.6272], ["Ge", "1c", 0.5, 0.5, 0.5], ["Ge", "1d", 0, 0, 0.5], ["Ge", "2g", 0, 0.5, 0.8641], ["Si", "1b", 0.5, 0.5, 0]], "relaxed_in": "r²SCAN", "starting_structure": "a calculated one from the Alexandria database"}, "ground_state": {"method": "r²SCAN", "program": "our DFT code", "energy_above_hull_meV_per_atom": 79, "magnetic_order": "none"}, "notes_on_the_results": {"notes": ["By Löwdin's projections, Ge1's p orbital along the axis of Vzz holds 1.08 electrons, and the two across it 0.84 each on average; Ge2's p orbital along the axis of Vzz holds 1.05 electrons, and the two across it 0.85 each on average; Ge3's p orbital along the axis of Vzz holds 0.84 electrons, and the two across it 1.00 each on average. These counts move charge from anions to cations, so they compare only between sites with like neighbours, and to about 0.03 electron. In our tests such counts followed large changes of a gradient, but not always those of about 10%.", "The gradient at Pd1 and Pd2 is what is left of large parts that cancel. In our repeats of gradients over 0.3 × 10²¹ V/m² that passed our other checks, our DFT code's and VASP's sizes differed by over a quarter at 3 of 36 sites of Pd and 12 of 55 of Pt.", "At Sr, Pd1, Pd2 and Si, a coarser mesh of k-points may change the gradient by up to a quarter, or by 0.04 × 10²¹ V/m² where it is small."]}, "run_times": {"this_property": ["Our DFT code, r²SCAN single point with electric field gradients, 2 runs (10 atoms): 23 s (1,960 k-points) and 30 s (968 k-points) on 16 vCPUs.", "Our DFT code, r²SCAN single point (10 atoms, 432 k-points): 36 s on 4 vCPUs (AMD EPYC).", "Together these used 17 vCPU-minutes."]}}